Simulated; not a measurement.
{"formula": "ZrAu2Zn3", "space_group": "P6/mmm", "property": "Bader charges", "method": {"name": "r²SCAN, with Bader's analysis of the density", "program": "our DFT code", "known_error": "In our tests on over 100 crystals, our DFT code's and VASP's mean charges of an element differed by 0.01 e in the median, and by about 0.3 e at most, in perchlorates, where our DFT code's match a calculation with all the electrons."}, "notes": ["A Bader charge is not an oxidation state: in a salt it's usually smaller, and in an alloy it also counts how the atoms share the space.", "Our own script averages the atoms' charges, and gives any maximum of the density on a bond between two like atoms of a non-metal or metalloid to those atoms.", "Electrons between the atoms, as in an electride, count as an atom's unless the density has a maximum there.", "The values leave out spin–orbit coupling."], "structure": {"cell": {"a": 5.136, "c": 4.42}, "sites": [["Zr", "1a", 0, 0, 0], ["Au", "2c", "1/3", "2/3", 0], ["Zn", "3g", 0.5, 0, 0.5]], "relaxed_in": "r²SCAN", "starting_structure": "a calculated one from the Alexandria database"}, "values": {"mean_charges_e": {"Zr": 1.66, "Au": -1.03, "Zn": 0.13}, "mean_basin_volumes_Å3": {"Zr": 16.5, "Au": 20.9, "Zn": 14.2}}, "ground_state": {"method": "r²SCAN", "program": "our DFT code", "energy_above_hull_meV_per_atom": 35, "magnetic_order": "none"}, "run_times": {"this_property": ["Our DFT code, r²SCAN single point with Bader charges (6 atoms, 1,100 k-points): 17 s on 4 vCPUs (AMD EPYC)."]}}